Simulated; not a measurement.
{"material": "amorphous B₀.₆Si₀.₄N₁.₁₃ on 3C-SiC", "family": "amorphous insulators on silicon, germanium and other cubic channels", "design": {"channel": "3C-SiC", "host": "B", "guest": "Si", "share": 0.4, "nitrogen": 1}, "what": "one periodic stack of amorphous B₀.₆Si₀.₄N₁.₁₃ and 3C-SiC(001), with two interfaces", "formula": "B35C60N79Si93", "method": "A stack is periodic, with two abrupt interfaces on 3C-SiC(001), and has no native oxide, interlayer, hydrogen or fixed charge. Both of the channel's faces end in Si. The insulator has just enough extra anions to take the electrons of the faces' cut bonds. The insulator was melted and quenched between the faces by the learned potential PET-MAD, with every mass set to 25 u, under restraints that keep the channel whole, its back bonds free of anions, the anions apart and the film unpolarised. Then r²SCAN relaxed it for up to about eight steps at one k-point, with the channel's inner planes held, and lined up the two sides by the potentials at their atoms. The insulator's edges are medians over 4 cells of the glass alone, which PET-MAD quenched and r²SCAN relaxed. They are from PBE0 with 1/ε∞ of exact exchange, in one snapshot of PET-MAD's zero-point and 300 K vibrations. The channel's edges are HSE06's at r²SCAN's lattice, with the valence edge raised as spin–orbit coupling raises r²SCAN's. The code is our DFT code, but for the channel's lattice and spin–orbit shift and the glass's ε∞, which are VASP's.", "check_against_measurements": {"summary": "This method failed its check, against internal photoemission from one group on 12 channels and photoemission from seven groups on silicon. Between channels, a change in the insulator's conduction edge over the channel's valence edge was 0.68 eV off (root mean square), where 0.5 was allowed and predicting no change gives 0.70. A change of insulator was 0.69 eV off for electrons, against 0.64, and 0.87 for holes, against 0.92. Without silica, both were about twice as far off as predicting no change. Against internal photoemission, the conduction edges of insulators other than silica lay 0.5 eV too low on silicon, on average, and 0.5 eV too high on germanium. Barriers for holes were 0.7 eV too high on average, and Al₂O₃'s and HfO₂'s on silicon 0.9 to 2.3 eV too high. Nine of the alloy channels weren't compared, SiGe among them. The channel's gap, which the barrier for electrons subtracts, is unchecked, as are the density, the permittivity and the bonds.", "properties": {}}, "caveats": ["The potential feels no long-range field, and it sets where the ions near the interface end up, and so the interface's dipole. Melting eight pairs again in r²SCAN moved their mean barriers by up to 0.7 eV, and the standard errors leave that out.", "A stack has a gap if r²SCAN gives it over 0.3 eV at its one k-point. The others are averaged in, and the mean is unsound if they are the majority.", "By our own rule, a cell is partly crystallised if its cations' strongest Bragg peak is over half a perfect crystal's. Glassy ones have 0.15 to 0.4 of it, and some lie between.", "The hybrid's gaps of these glasses can miss those of real films by about 2 eV either way. Silica's is 9.9 eV against a measured 8.9 (Afanas'ev and Stesmans, 2000)."], "this_stack": {"electron_barrier_ev": 3.614, "hole_barrier_ev": -0.932, "r2scan_gap_at_one_k_point_ev": 0.526}, "mean_of_all_stacks": {"electron_barrier_ev": 2.772, "hole_barrier_ev": -0.095, "percent_with_a_gap": 60.0}, "partly_crystallised": false, "strongest_bragg_peak_of_the_cations": 0.146, "mean_atom_of_the_channel_faces": {"bonds_to_insulator_anions": 2.0, "bonds_to_insulator_cations": 0.1, "bonds_along_the_face": 0.0, "share_with_under_four_bonds": 0.0}, "largest_force_left_ev_angstrom": 0.063, "quench_ps": 13.8, "structure_from_learned_potential": {"lattice_angstrom": [[8.708, 4.354, 0.0], [-4.354, 8.708, 0.0], [0.0, 0.0, 31.077]], "sites_fractional": [["Si", 0.0076, 0.0048, 0.4147], ["Si", 0.2982, 0.108, 0.4185], ["Si", 0.181, 0.4047, 0.4234], ["Si", 0.5101, 0.5087, 0.423], ["Si", 0.3727, 0.8174, 0.4279], ["Si", 0.7237, 0.8898, 0.4246], ["Si", 0.5934, 0.196, 0.4199], ["Si", 0.8933, 0.2958, 0.4142], ["Si", 0.8202, 0.5907, 0.4205], ["Si", 0.0905, 0.6966, 0.4198], ["C", 0.2496, 0.2599, 0.3866], ["C", 0.3478, 0.9538, 0.3859], ["C", 0.4549, 0.6614, 0.3905], ["C", 0.5433, 0.3532, 0.3872], ["C", 0.6486, 0.0405, 0.3884], ["C", 0.7576, 0.7441, 0.3875], ["C", 0.8495, 0.4496, 0.3819], ["C", 0.9487, 0.1496, 0.3814], ["C", 0.0479, 0.8475, 0.3839], ["C", 0.152, 0.5523, 0.3849], ["Si", 0.1009, 0.2031, 0.3494], ["Si", 0.1997, 0.8986, 0.3498], ["Si", 0.3022, 0.6021, 0.3513], ["Si", 0.3972, 0.3035, 0.3504], ["Si", 0.4999, 0.9972, 0.351], ["Si", 0.6023, 0.7023, 0.3517], ["Si", 0.6973, 0.4014, 0.3497], ["Si", 0.7968, 0.0967, 0.3497], ["Si", 0.9004, 0.7986, 0.3493], ["Si", 0.0023, 0.5003, 0.3491], ["C", 0.15, 0.05, 0.3152], ["C", 0.45, 0.15, 0.3152], ["C", 0.35, 0.45, 0.3152], ["C", 0.65, 0.55, 0.3152], ["C", 0.55, 0.85, 0.3152], ["C", 0.85, 0.95, 0.3152], ["C", 0.75, 0.25, 0.3152], ["C", 0.05, 0.35, 0.3152], ["C", 0.95, 0.65, 0.3152], ["C", 0.25, 0.75, 0.3152], ["Si", 0.0, 0.0, 0.2802], ["Si", 0.3, 0.1, 0.2802], ["Si", 0.2, 0.4, 0.2802], ["Si", 0.5, 0.5, 0.2802], ["Si", 0.4, 0.8, 0.2802], ["Si", 0.7, 0.9, 0.2802], ["Si", 0.6, 0.2, 0.2802], ["Si", 0.9, 0.3, 0.2802], ["Si", 0.8, 0.6, 0.2802], ["Si", 0.1, 0.7, 0.2802], ["C", 0.25, 0.25, 0.2452], ["C", 0.35, 0.95, 0.2452], ["C", 0.45, 0.65, 0.2452], ["C", 0.55, 0.35, 0.2452], ["C", 0.65, 0.05, 0.2452], ["C", 0.75, 0.75, 0.2452], ["C", 0.85, 0.45, 0.2452], ["C", 0.95, 0.15, 0.2452], ["C", 0.05, 0.85, 0.2452], ["C", 0.15, 0.55, 0.2452], ["Si", 0.1, 0.2, 0.2102], ["Si", 0.2, 0.9, 0.2102], ["Si", 0.3, 0.6, 0.2102], ["Si", 0.4, 0.3, 0.2102], ["Si", 0.5, 1.0, 0.2102], ["Si", 0.6, 0.7, 0.2102], ["Si", 0.7, 0.4, 0.2102], ["Si", 0.8, 0.1, 0.2102], ["Si", 0.9, 0.8, 0.2102], ["Si", 1.0, 0.5, 0.2102], ["C", 0.15, 0.05, 0.1751], ["C", 0.45, 0.15, 0.1751], ["C", 0.35, 0.45, 0.1751], ["C", 0.65, 0.55, 0.1751], ["C", 0.55, 0.85, 0.1751], ["C", 0.85, 0.95, 0.1751], ["C", 0.75, 0.25, 0.1751], ["C", 0.05, 0.35, 0.1751], ["C", 0.95, 0.65, 0.1751], ["C", 0.25, 0.75, 0.1751], ["Si", 0.0, 0.0, 0.1401], ["Si", 0.3, 0.1, 0.1401], ["Si", 0.2, 0.4, 0.1401], ["Si", 0.5, 0.5, 0.1401], ["Si", 0.4, 0.8, 0.1401], ["Si", 0.7, 0.9, 0.1401], ["Si", 0.6, 0.2, 0.1401], ["Si", 0.9, 0.3, 0.1401], ["Si", 0.8, 0.6, 0.1401], ["Si", 0.1, 0.7, 0.1401], ["C", 0.25, 0.25, 0.1051], ["C", 0.35, 0.95, 0.1051], ["C", 0.45, 0.65, 0.1051], ["C", 0.55, 0.35, 0.1051], ["C", 0.65, 0.05, 0.1051], ["C", 0.75, 0.75, 0.1051], ["C", 0.85, 0.45, 0.1051], ["C", 0.95, 0.15, 0.1051], ["C", 0.05, 0.85, 0.1051], ["C", 0.15, 0.55, 0.1051], ["Si", 0.0998, 0.1982, 0.0714], ["Si", 0.2008, 0.8942, 0.071], ["Si", 0.3028, 0.595, 0.0705], ["Si", 0.4031, 0.2974, 0.0695], ["Si", 0.502, 0.9953, 0.0701], ["Si", 0.6007, 0.6943, 0.069], ["Si", 0.6985, 0.3975, 0.0686], ["Si", 0.7988, 0.1005, 0.0701], ["Si", 0.8999, 0.8, 0.0709], ["Si", 0.0002, 0.4984, 0.0714], ["C", 0.1488, 0.0426, 0.0373], ["C", 0.4539, 0.1429, 0.0349], ["C", 0.3567, 0.4505, 0.0334], ["C", 0.6496, 0.5453, 0.0302], ["C", 0.5516, 0.8421, 0.0334], ["C", 0.8479, 0.9481, 0.0344], ["C", 0.746, 0.2451, 0.0325], ["C", 0.0482, 0.3481, 0.0373], ["C", 0.9505, 0.6511, 0.0362], ["C", 0.2513, 0.7419, 0.0347], ["Si", 0.9981, 0.0063, 0.0036], ["Si", 0.3006, 0.0936, 0.004], ["Si", 0.2031, 0.3954, 0.0042], ["Si", 0.5001, 0.4891, 0.9919], ["Si", 0.4002, 0.7905, 0.9995], ["Si", 0.7009, 0.8946, 0.999], ["Si", 0.5968, 0.19, 0.996], ["Si", 0.899, 0.2971, 0.0013], ["Si", 0.8082, 0.5943, 0.0002], ["Si", 0.1031, 0.685, 0.0025], ["N", 0.9052, 0.7825, 0.8842], ["N", 0.1163, 0.0332, 0.7189], ["B", 0.7565, 0.429, 0.7896], ["N", 0.5922, 0.2824, 0.5906], ["Si", 0.5806, 0.6127, 0.8229], ["B", 0.6074, 0.4207, 0.6108], ["N", 0.446, 0.1533, 0.4503], ["N", 0.5218, 0.1399, 0.5377], ["N", 0.2965, 0.9482, 0.7689], ["N", 0.8762, 0.4552, 0.9704], ["B", 0.3201, 0.5502, 0.4997], ["B", 0.1126, 0.1168, 0.6788], ["B", 0.5978, 0.271, 0.5433], ["N", 0.824, 0.7459, 0.5342], ["N", 0.4856, 0.1133, 0.9127], ["B", 0.4449, 0.8167, 0.6993], ["N", 0.1635, 0.4127, 0.7501], ["Si", 0.8827, 0.2889, 0.5336], ["Si", 0.3291, 0.1438, 0.8885], ["B", 0.9543, 0.415, 0.8255], ["N", 0.5963, 0.6357, 0.5428], ["B", 0.2361, 0.9479, 0.725], ["N", 0.1316, 0.537, 0.9723], ["B", 0.9692, 0.2052, 0.6152], ["B", 0.7472, 0.8456, 0.5077], ["B", 0.0132, 0.3571, 0.8785], ["N", 0.0945, 0.3825, 0.8388], ["Si", 0.5065, 0.3883, 0.7649], ["N", 0.8682, 0.9692, 0.4469], ["N", 0.2113, 0.4799, 0.4771], ["N", 0.2562, 0.1353, 0.5194], ["N", 0.0846, 0.8306, 0.6441], ["Si", 0.2151, 0.9161, 0.9332], ["B", 0.7237, 0.3896, 0.8644], ["N", 0.3908, 0.3634, 0.8108], ["N", 0.706, 0.1256, 0.7011], ["Si", 0.5985, 0.6393, 0.4882], ["N", 0.0587, 0.3532, 0.9221], ["B", 0.0173, 0.9495, 0.626], ["N", 0.5599, 0.9111, 0.6743], ["N", 0.7003, 0.734, 0.6094], ["Si", 0.4495, 0.4078, 0.8622], ["N", 0.3303, 0.608, 0.5459], ["B", 0.417, 0.8687, 0.7799], ["N", 0.7324, 0.4745, 0.6281], ["Si", 0.9048, 0.7973, 0.936], ["Si", 0.6258, 0.8752, 0.6267], ["Si", 0.8968, 0.4439, 0.6494], ["B", 0.0723, 0.1302, 0.7525], ["N", 0.2994, 0.8667, 0.6902], ["Si", 0.4144, 0.0729, 0.4992], ["N", 0.0243, 0.0892, 0.6409], ["Si", 0.9961, 0.8031, 0.5487], ["B", 0.239, 0.6696, 0.5795], ["B", 0.0281, 0.7077, 0.622], ["N", 0.223, 0.754, 0.45], ["B", 0.2587, 0.054, 0.7995], ["N", 0.2975, 0.8222, 0.8941], ["Si", 0.2148, 0.3351, 0.7994], ["N", 0.7433, 0.261, 0.444], ["N", 0.9377, 0.9206, 0.5871], ["N", 0.9482, 0.2107, 0.7502], ["B", 0.3383, 0.9023, 0.8556], ["N", 0.9625, 0.15, 0.9727], ["N", 0.3007, 0.0417, 0.8441], ["N", 0.9629, 0.6257, 0.4522], ["N", 0.7777, 0.7507, 0.9696], ["N", 0.0124, 0.3464, 0.6237], ["Si", 0.8116, 0.0291, 0.5707], ["N", 0.902, 0.4621, 0.7856], ["N", 0.8742, 0.3701, 0.8632], ["N", 0.2608, 0.297, 0.5873], ["N", 0.6828, 0.3345, 0.7635], ["N", 0.9193, 0.6217, 0.6398], ["N", 0.6598, 0.8013, 0.4716], ["N", 0.3034, 0.7161, 0.6215], ["N", 0.7658, 0.9895, 0.5184], ["N", 0.4491, 0.8524, 0.827], ["B", 0.2586, 0.2223, 0.554], ["N", 0.5639, 0.8599, 0.9019], ["N", 0.3313, 0.9374, 0.9745], ["B", 0.7097, 0.3709, 0.4737], ["N", 0.9588, 0.4365, 0.5285], ["N", 0.3714, 0.904, 0.4833], ["N", 0.3579, 0.3145, 0.898], ["N", 0.6892, 0.4811, 0.8283], ["N", 0.8775, 0.3948, 0.701], ["N", 0.602, 0.3404, 0.8843], ["N", 0.0891, 0.6849, 0.5775], ["B", 0.2315, 0.811, 0.6525], ["Si", 0.1087, 0.0665, 0.4981], ["B", 0.7961, 0.7643, 0.8596], ["N", 0.027, 0.3506, 0.4436], ["B", 0.5721, 0.1377, 0.5826], ["N", 0.196, 0.2341, 0.6765], ["N", 0.2401, 0.2417, 0.979], ["N", 0.4486, 0.5552, 0.4745], ["Si", 0.3901, 0.5832, 0.6487], ["N", 0.1079, 0.8894, 0.5132], ["Si", 0.1872, 0.3443, 0.6329], ["B", 0.5094, 0.2739, 0.9184], ["N", 0.5251, 0.571, 0.7715], ["N", 0.6518, 0.016, 0.5978], ["N", 0.491, 0.5184, 0.6067], ["Si", 0.0317, 0.4771, 0.4834], ["Si", 0.9911, 0.386, 0.7436], ["Si", 0.7894, 0.2502, 0.7262], ["N", 0.6873, 0.5183, 0.4548], ["B", 0.6294, 0.0262, 0.69], ["B", 0.5013, 0.6638, 0.7373], ["B", 0.5621, 0.9977, 0.9266], ["B", 0.2286, 0.8458, 0.4863], ["Si", 0.4464, 0.7138, 0.9085], ["N", 0.9538, 0.1469, 0.5026], ["N", 0.6819, 0.7622, 0.8351], ["N", 0.445, 0.6532, 0.9626], ["Si", 0.1085, 0.2038, 0.9442], ["N", 0.0558, 0.8462, 0.9629], ["N", 0.4699, 0.5916, 0.8682], ["N", 0.703, 0.335, 0.5183], ["N", 0.6427, 0.0284, 0.9667], ["N", 0.1485, 0.0574, 0.4444], ["B", 0.5681, 0.8449, 0.8539], ["N", 0.4334, 0.3326, 0.7214], ["N", 0.4706, 0.6596, 0.6913], ["Si", 0.2754, 0.3612, 0.7075], ["N", 0.5414, 0.3305, 0.9656], ["N", 0.1744, 0.165, 0.7862], ["N", 0.261, 0.4729, 0.6629], ["N", 0.1764, 0.0758, 0.9147], ["B", 0.7128, 0.7007, 0.5622], ["B", 0.4704, 0.5856, 0.5657], ["B", 0.0173, 0.4589, 0.9527], ["N", 0.4898, 0.8095, 0.7458], ["B", 0.8577, 0.0441, 0.487], ["B", 0.7761, 0.6176, 0.6277], ["N", 0.8715, 0.1908, 0.5806]]}, "structure_after_r2scan": {"lattice_angstrom": [[8.708, 4.354, 0.0], [-4.354, 8.708, 0.0], [0.0, 0.0, 31.077]], "sites_fractional": [["Si", 0.0063, 0.0059, 0.4152], ["Si", 0.2976, 0.1088, 0.4188], ["Si", 0.1821, 0.4062, 0.4233], ["Si", 0.5104, 0.5105, 0.4235], ["Si", 0.3727, 0.8193, 0.429], ["Si", 0.7228, 0.8904, 0.4247], ["Si", 0.5931, 0.1968, 0.4204], ["Si", 0.8931, 0.2966, 0.4144], ["Si", 0.8197, 0.5921, 0.4203], ["Si", 0.0914, 0.6978, 0.4199], ["C", 0.2499, 0.2602, 0.3864], ["C", 0.3474, 0.9543, 0.3861], ["C", 0.4547, 0.6618, 0.3903], ["C", 0.5428, 0.354, 0.3872], ["C", 0.6484, 0.0417, 0.3882], ["C", 0.7577, 0.7451, 0.3871], ["C", 0.8492, 0.4502, 0.3818], ["C", 0.9486, 0.1502, 0.3814], ["C", 0.0478, 0.8487, 0.384], ["C", 0.1526, 0.5535, 0.3846], ["Si", 0.1008, 0.2035, 0.3498], ["Si", 0.1999, 0.899, 0.3503], ["Si", 0.3028, 0.6027, 0.3517], ["Si", 0.3977, 0.3038, 0.3507], ["Si", 0.4994, 0.9976, 0.3514], ["Si", 0.6023, 0.7026, 0.352], ["Si", 0.6972, 0.4018, 0.35], ["Si", 0.7969, 0.097, 0.3501], ["Si", 0.9008, 0.7992, 0.3497], ["Si", 0.0024, 0.5006, 0.3494], ["C", 0.15, 0.05, 0.3152], ["C", 0.45, 0.15, 0.3152], ["C", 0.35, 0.45, 0.3152], ["C", 0.65, 0.55, 0.3152], ["C", 0.55, 0.85, 0.3152], ["C", 0.85, 0.95, 0.3152], ["C", 0.75, 0.25, 0.3152], ["C", 0.05, 0.35, 0.3152], ["C", 0.95, 0.65, 0.3152], ["C", 0.25, 0.75, 0.3152], ["Si", 0.0, 0.0, 0.2802], ["Si", 0.3, 0.1, 0.2802], ["Si", 0.2, 0.4, 0.2802], ["Si", 0.5, 0.5, 0.2802], ["Si", 0.4, 0.8, 0.2802], ["Si", 0.7, 0.9, 0.2802], ["Si", 0.6, 0.2, 0.2802], ["Si", 0.9, 0.3, 0.2802], ["Si", 0.8, 0.6, 0.2802], ["Si", 0.1, 0.7, 0.2802], ["C", 0.25, 0.25, 0.2452], ["C", 0.35, 0.95, 0.2452], ["C", 0.45, 0.65, 0.2452], ["C", 0.55, 0.35, 0.2452], ["C", 0.65, 0.05, 0.2452], ["C", 0.75, 0.75, 0.2452], ["C", 0.85, 0.45, 0.2452], ["C", 0.95, 0.15, 0.2452], ["C", 0.05, 0.85, 0.2452], ["C", 0.15, 0.55, 0.2452], ["Si", 0.1, 0.2, 0.2102], ["Si", 0.2, 0.9, 0.2102], ["Si", 0.3, 0.6, 0.2102], ["Si", 0.4, 0.3, 0.2102], ["Si", 0.5, 1.0, 0.2102], ["Si", 0.6, 0.7, 0.2102], ["Si", 0.7, 0.4, 0.2102], ["Si", 0.8, 0.1, 0.2102], ["Si", 0.9, 0.8, 0.2102], ["Si", 1.0, 0.5, 0.2102], ["C", 0.15, 0.05, 0.1751], ["C", 0.45, 0.15, 0.1751], ["C", 0.35, 0.45, 0.1751], ["C", 0.65, 0.55, 0.1751], ["C", 0.55, 0.85, 0.1751], ["C", 0.85, 0.95, 0.1751], ["C", 0.75, 0.25, 0.1751], ["C", 0.05, 0.35, 0.1751], ["C", 0.95, 0.65, 0.1751], ["C", 0.25, 0.75, 0.1751], ["Si", 0.0, 0.0, 0.1401], ["Si", 0.3, 0.1, 0.1401], ["Si", 0.2, 0.4, 0.1401], ["Si", 0.5, 0.5, 0.1401], ["Si", 0.4, 0.8, 0.1401], ["Si", 0.7, 0.9, 0.1401], ["Si", 0.6, 0.2, 0.1401], ["Si", 0.9, 0.3, 0.1401], ["Si", 0.8, 0.6, 0.1401], ["Si", 0.1, 0.7, 0.1401], ["C", 0.25, 0.25, 0.1051], ["C", 0.35, 0.95, 0.1051], ["C", 0.45, 0.65, 0.1051], ["C", 0.55, 0.35, 0.1051], ["C", 0.65, 0.05, 0.1051], ["C", 0.75, 0.75, 0.1051], ["C", 0.85, 0.45, 0.1051], ["C", 0.95, 0.15, 0.1051], ["C", 0.05, 0.85, 0.1051], ["C", 0.15, 0.55, 0.1051], ["Si", 0.0994, 0.1992, 0.0709], ["Si", 0.2005, 0.896, 0.0707], ["Si", 0.3022, 0.597, 0.0702], ["Si", 0.4027, 0.2988, 0.0691], ["Si", 0.5018, 0.9967, 0.0697], ["Si", 0.6006, 0.6958, 0.0689], ["Si", 0.6985, 0.3986, 0.0683], ["Si", 0.7991, 0.101, 0.0698], ["Si", 0.8996, 0.8011, 0.0707], ["Si", 0.0001, 0.4995, 0.071], ["C", 0.1491, 0.044, 0.037], ["C", 0.454, 0.145, 0.0348], ["C", 0.3567, 0.4533, 0.0337], ["C", 0.6496, 0.5475, 0.0309], ["C", 0.5516, 0.8441, 0.0338], ["C", 0.8485, 0.9497, 0.0347], ["C", 0.7466, 0.2465, 0.0328], ["C", 0.0482, 0.3495, 0.0372], ["C", 0.9503, 0.6532, 0.0364], ["C", 0.2512, 0.7446, 0.0349], ["Si", 0.9985, 0.0068, 0.0029], ["Si", 0.3009, 0.0962, 0.0036], ["Si", 0.2035, 0.399, 0.004], ["Si", 0.5006, 0.4935, 0.9918], ["Si", 0.4005, 0.7933, 0.9993], ["Si", 0.7008, 0.8968, 0.999], ["Si", 0.5973, 0.1925, 0.9956], ["Si", 0.899, 0.2985, 0.0009], ["Si", 0.8073, 0.5968, 0.0003], ["Si", 0.1025, 0.6891, 0.0025], ["N", 0.9036, 0.7892, 0.884], ["N", 0.1137, 0.0429, 0.7194], ["B", 0.7575, 0.44, 0.7898], ["N", 0.5865, 0.2912, 0.5907], ["Si", 0.5805, 0.6229, 0.8222], ["B", 0.6054, 0.4296, 0.6117], ["N", 0.4453, 0.1544, 0.4503], ["N", 0.5168, 0.1465, 0.5385], ["N", 0.2932, 0.9567, 0.7693], ["N", 0.8764, 0.4574, 0.971], ["B", 0.3192, 0.5539, 0.5001], ["B", 0.1104, 0.1258, 0.6794], ["B", 0.5947, 0.2773, 0.5441], ["N", 0.8208, 0.7523, 0.5341], ["N", 0.4888, 0.1197, 0.9131], ["B", 0.444, 0.8296, 0.6991], ["N", 0.1643, 0.4235, 0.7506], ["Si", 0.88, 0.2922, 0.5341], ["Si", 0.3331, 0.1514, 0.8883], ["B", 0.9563, 0.4325, 0.826], ["N", 0.5938, 0.6418, 0.5431], ["B", 0.2335, 0.9578, 0.7253], ["N", 0.1306, 0.5408, 0.9729], ["B", 0.9674, 0.2123, 0.6155], ["B", 0.7452, 0.8513, 0.5075], ["B", 0.015, 0.3702, 0.8787], ["N", 0.0957, 0.3953, 0.8393], ["Si", 0.5073, 0.3999, 0.7644], ["N", 0.8667, 0.97, 0.447], ["N", 0.2113, 0.482, 0.4766], ["N", 0.2537, 0.1391, 0.5196], ["N", 0.0824, 0.8382, 0.6444], ["Si", 0.2165, 0.9205, 0.9329], ["B", 0.7257, 0.4044, 0.8653], ["N", 0.393, 0.3718, 0.8108], ["N", 0.7054, 0.14, 0.6996], ["Si", 0.5987, 0.6419, 0.4888], ["N", 0.0599, 0.358, 0.9227], ["B", 0.015, 0.957, 0.6268], ["N", 0.558, 0.9236, 0.6748], ["N", 0.6995, 0.742, 0.6095], ["Si", 0.4531, 0.4156, 0.8618], ["N", 0.3279, 0.6137, 0.5456], ["B", 0.4143, 0.878, 0.7796], ["N", 0.7303, 0.4819, 0.629], ["Si", 0.9021, 0.8005, 0.9356], ["Si", 0.6259, 0.8837, 0.6277], ["Si", 0.8955, 0.4523, 0.6495], ["B", 0.0724, 0.1406, 0.7532], ["N", 0.2979, 0.8784, 0.69], ["Si", 0.4129, 0.077, 0.5002], ["N", 0.0235, 0.0975, 0.6409], ["Si", 0.9928, 0.8095, 0.5494], ["B", 0.2367, 0.6777, 0.5798], ["B", 0.0279, 0.7156, 0.6225], ["N", 0.223, 0.7553, 0.4506], ["B", 0.2586, 0.0639, 0.7995], ["N", 0.2978, 0.8281, 0.8941], ["Si", 0.216, 0.3456, 0.7995], ["N", 0.7422, 0.2632, 0.4439], ["N", 0.9351, 0.9267, 0.5876], ["N", 0.9477, 0.2208, 0.751], ["B", 0.3379, 0.9105, 0.8554], ["N", 0.9634, 0.1521, 0.9729], ["N", 0.3018, 0.0503, 0.8444], ["N", 0.9625, 0.6267, 0.4514], ["N", 0.7767, 0.7526, 0.9701], ["N", 0.0094, 0.3541, 0.6227], ["Si", 0.8079, 0.034, 0.5714], ["N", 0.9026, 0.4755, 0.7863], ["N", 0.8765, 0.3921, 0.865], ["N", 0.2594, 0.3022, 0.5876], ["N", 0.6835, 0.3461, 0.7637], ["N", 0.9179, 0.6299, 0.6394], ["N", 0.6577, 0.8047, 0.4712], ["N", 0.302, 0.7266, 0.6211], ["N", 0.7632, 0.9942, 0.5182], ["N", 0.4469, 0.8605, 0.827], ["B", 0.2576, 0.2251, 0.5549], ["N", 0.565, 0.8667, 0.9015], ["N", 0.3315, 0.9398, 0.9748], ["B", 0.7096, 0.3723, 0.4742], ["N", 0.9556, 0.4399, 0.5273], ["N", 0.3689, 0.908, 0.4834], ["N", 0.3617, 0.3216, 0.8983], ["N", 0.6876, 0.4905, 0.8284], ["N", 0.8804, 0.4048, 0.7014], ["N", 0.6052, 0.3497, 0.885], ["N", 0.0871, 0.6923, 0.5779], ["B", 0.2295, 0.8213, 0.6529], ["Si", 0.1066, 0.0702, 0.4984], ["B", 0.7954, 0.775, 0.8583], ["N", 0.0281, 0.3524, 0.4429], ["B", 0.5689, 0.145, 0.5837], ["N", 0.1939, 0.2436, 0.6771], ["N", 0.24, 0.2452, 0.9795], ["N", 0.4487, 0.5562, 0.4749], ["Si", 0.3876, 0.5943, 0.6489], ["N", 0.1057, 0.893, 0.5129], ["Si", 0.1841, 0.3522, 0.6332], ["B", 0.5128, 0.2811, 0.9184], ["N", 0.5255, 0.5826, 0.7712], ["N", 0.6485, 0.0229, 0.5977], ["N", 0.4885, 0.5264, 0.6066], ["Si", 0.0316, 0.4787, 0.4829], ["Si", 0.9917, 0.3965, 0.7446], ["Si", 0.7898, 0.2607, 0.7264], ["N", 0.6859, 0.5209, 0.4543], ["B", 0.6264, 0.0393, 0.6906], ["B", 0.501, 0.6761, 0.7369], ["B", 0.564, 0.0025, 0.9261], ["B", 0.2269, 0.8477, 0.4871], ["Si", 0.4475, 0.7204, 0.908], ["N", 0.9517, 0.1513, 0.5017], ["N", 0.6814, 0.7751, 0.8337], ["N", 0.4459, 0.6577, 0.9629], ["Si", 0.1091, 0.2078, 0.9441], ["N", 0.0542, 0.8502, 0.9635], ["N", 0.4721, 0.5992, 0.8682], ["N", 0.7007, 0.337, 0.5182], ["N", 0.6447, 0.0313, 0.9668], ["N", 0.1472, 0.06, 0.4443], ["B", 0.5672, 0.8549, 0.8529], ["N", 0.4335, 0.3458, 0.7209], ["N", 0.471, 0.672, 0.6907], ["Si", 0.2744, 0.3719, 0.7075], ["N", 0.5433, 0.3359, 0.9664], ["N", 0.1749, 0.1757, 0.7868], ["N", 0.2578, 0.4827, 0.6625], ["N", 0.1791, 0.0805, 0.9155], ["B", 0.71, 0.7075, 0.5627], ["B", 0.4678, 0.5927, 0.5659], ["B", 0.0163, 0.4636, 0.9527], ["N", 0.4885, 0.8212, 0.7457], ["B", 0.8543, 0.0486, 0.4869], ["B", 0.7744, 0.6262, 0.6289], ["N", 0.8684, 0.1962, 0.5808]]}, "definitions": "The barrier for holes is the channel's valence edge less the insulator's, and that for electrons is the insulator's conduction edge less the channel's. By our own rule, the glass's valence edge passes over one filled level for every 20 anions, which in oxides usually puts it 0.2 to 0.7 eV under the highest, and with nitrogen can put it further. Its conduction edge passes over up to as many empty levels that are spread over fewer than ten atoms.", "run_times": ["r²SCAN and HSE06 on the channel's crystal in our DFT code (8 atoms): 9 s on 16 vCPUs (AMD EPYC).", "melt, quench and vibrations of the glass with PET-MAD, 6 runs (143 atoms): 1,501 to 4,120 s each on 4 vCPUs (AMD EPYC, Intel Xeon).", "r²SCAN relaxation of the glass in our DFT code, 4 runs (143 atoms): 183 to 341 s each on 16 vCPUs (Intel Xeon).", "levels of the glass in our DFT code, once with HSE06 and twice with dielectric-dependent PBE0, 4 runs (143 atoms): 163 to 369 s each on 16 vCPUs (AMD EPYC, Intel Xeon).", "r²SCAN relaxation of the glass in our DFT code, with no result, 2 runs: 175 to 1,071 s each on 16 vCPUs (AMD EPYC, Intel Xeon).", "melt and quench of the insulator on the channel with PET-MAD, 10 runs (267 atoms): 775 to 1,856 s each on 16 vCPUs (AMD EPYC, Intel Xeon).", "r²SCAN relaxation of the stack in our DFT code, 10 runs (267 atoms): 91 to 273 s each on 16 vCPUs (AMD EPYC, Intel Xeon)."]}